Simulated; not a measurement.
{"formula": "Rb2TiF6", "space_group": "P6_3mc", "property": "Pockels effect", "method": {"name": "r²SCAN perturbation theory for χ⁽²⁾, the Raman tensors, the Born charges and the vibrations at Γ, in a clamped cell at 0 K and at low optical frequency", "program": "The DFT code, with our own scripts for combining those by Veithen, Gonze and Ghosez's formula", "known_error": "In our tests on ten bulk crystals with gaps over 1.5 eV in r²SCAN, a main entry was typically 16% from the measured one and 0.6 to 1.3 times it, but three or four times off against films of AlN and GaN, and other entries were rougher."}, "notes": ["r is in Voigt's notation, with x along a and z along c. Symmetry gives the entries that aren't listed, and all change sign in the inverted crystal.", "Each largest value is over all polarisations of the light and directions of the field. The field's sense, which isn't given, is the one that makes r positive, and its parts' signs follow that.", "A field E changes the refractive index n by −n³rE/2.", "The remaining notes are on the crystal's structure and ground state.", "The gap of a halide in r²SCAN is typically 25 to 35% too narrow, by our tests."], "values": {"largest_r_pm_per_V": 0.75, "largest_n3r_pm_per_V": 2.48, "largest_n3r_over_the_permittivity_along_the_field_pm_per_V": 0.39, "of_the_largest_r": {"light_polarised": "at θ = 90° from z, at any φ", "field": "along c", "electrons_part_pm_per_V": 0.05, "ions_part_pm_per_V": 0.7, "clamped_permittivity_along_the_field": 6.37, "vibrations_that_give_most": [{"frequency_cm-1": 98, "part_pm_per_V": 0.77, "kinetic_energy": "58% on Rb, 31% on F and 11% on Ti"}, {"frequency_cm-1": 294, "part_pm_per_V": 0.29, "kinetic_energy": "90% on F"}, {"frequency_cm-1": 263, "part_pm_per_V": -0.21, "kinetic_energy": "81% on F and 19% on Ti"}]}, "r_pm_per_V": {"r13": -0.75, "r33": -0.49, "r51": 0.0}, "electrons_parts_pm_per_V": {"r13": -0.05, "r33": 0.02, "r51": -0.05}, "ions_parts_pm_per_V": {"r13": -0.7, "r33": -0.51, "r51": 0.05}, "refractive_indices_for_light_polarised": {"across c": 1.489, "along c": 1.473}}, "structure": {"cell": {"a": 5.999, "c": 9.617}, "sites": [["Rb", "2a", 0, 0, 0], ["Rb", "2b", "1/3", "2/3", 0.2256], ["Ti", "2b", "1/3", "2/3", 0.8399], ["F", "6c", 0.1818, 0.8182, 0.7347], ["F", "6c", 0.4787, 0.5213, 0.9556]], "relaxed_in": "r²SCAN", "starting_structure": "a calculated one from the Materials Cloud three-dimensional crystals database, as copied in the data set Massive Atomic Diversity"}, "ground_state": {"method": "r²SCAN", "program": "dft", "energy_above_hull_meV_per_atom": 8, "magnetic_order": "none"}, "notes_on_the_results": {"notes": ["The electrons' response keeps r²SCAN's own gap, which is about 5.6 eV on its k-mesh, though a mesh can miss the band edges. The cell is clamped, as above its acoustic resonances, so the part that a piezoelectric strain adds is left out.", "The product n³r is largest for about the same light and field as r.", "The ratio of n³r to the clamped permittivity along the field is largest for about the same light and field as r.", "The remaining notes are on the crystal's structure and ground state.", "The crystal lies 8 meV per atom above another structure of this formula, one built by analogy with a form of Rb₂HfF₆, in space group P-3m1."]}, "run_times": {"this_property": ["r²SCAN DFPT Raman tensors and χ⁽²⁾ with their ground state (18 atoms, 18 k-points, further k-points of its own for the field's response): 31 s on 16 vCPUs (AMD EPYC).", "r²SCAN DFPT Γ-point phonons, permittivity and Born charges with their ground state (18 atoms, 48 k-points, further k-points of its own for the field's response): 30 s on 16 vCPUs (AMD EPYC).", "Together these used 16 vCPU-minutes."]}}